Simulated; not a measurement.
{"formula": "Ti4GaSnN2", "space_group": "P-6m2", "property": "orbital make-up of the electronic states", "method": {"name": "r²SCAN, with Löwdin's projections of the states", "program": "our DFT code", "known_error": "In our tests on 61 crystals, our DFT code and VASP agreed within 0.05 eV on a centre and 1 point on a share nine times in ten, but another choice of orbitals often changes a share by 10 to 60% of itself, and typically moves a centre by 0.1 eV, or by 0.3 for an early metal's d and 0.7 for a metal's p."}, "notes": ["Our DFT code projects the states on free atoms' orbitals, made orthogonal by Löwdin's method, and our own script averages over energy, so counts and shares are approximate.", "A shell's centre is the mean energy of the middle 80% of its filled states, over all its element's atoms, and its marks are the means around their 10% and 90% points. Its count includes its share of the bonds, so a formally empty shell has one too.", "What a shell has below the lowest energy that is counted, as in the 2s bands of N, O and F, is left out, so its count can be short.", "Energies are from the Fermi level, and states are counted down to −12 eV, or −17 for Ga 4s and Sn 5s. A shell may have gaps between its marks, so its centre is a mean and needn't be a level. Weight in a distant band can pull a mark far out, and the centre too.", "Densities of states are of both spins, and are converged to about 5%, except beside narrow peaks and in dips. Those at the Fermi level are averaged over about 0.1 eV, so beside a steep edge they take in its tail.", "The rest of the states lies in shells that aren't named, such as most elements' outer s, or in no orbital, as between the atoms. Most metals' empty p shells aren't projected on, so their neighbours' counts and shares take in part of that weight.", "These states are calculated without spin–orbit coupling, which would split Sn 5p."], "structure": {"cell": {"a": 3.047, "c": 13.513}, "sites": [["Ti", "2g", 0, 0, 0.3279], ["Ti", "2h", "1/3", "2/3", 0.159], ["Ga", "1a", 0, 0, 0], ["Sn", "1d", "1/3", "2/3", 0.5], ["N", "2i", "2/3", "1/3", 0.2421]], "relaxed_in": "r²SCAN", "starting_structure": "a calculated one from the Open Quantum Materials Database"}, "values": {"filled_shells": {"Ti 3d": {"electrons_per_atom": 2.8, "centre_eV": -2.67, "lower_mark_eV": -6.2, "upper_mark_eV": -0.4}, "Ga 4s": {"electrons_per_atom": 1.2, "centre_eV": -6.34, "lower_mark_eV": -9.1, "upper_mark_eV": -3.2}, "Ga 4p": {"electrons_per_atom": 2.3, "centre_eV": -2.91, "lower_mark_eV": -7.3, "upper_mark_eV": -1.2}, "Sn 5s": {"electrons_per_atom": 1.4, "centre_eV": -8.24, "lower_mark_eV": -11.7, "upper_mark_eV": -3.6}, "Sn 5p": {"electrons_per_atom": 2.8, "centre_eV": -4.25, "lower_mark_eV": -9.1, "upper_mark_eV": -1.8}, "N 2p": {"electrons_per_atom": 4.1, "centre_eV": -5.67, "lower_mark_eV": -6.8, "upper_mark_eV": -4.8}}, "states_at_the_fermi_level_per_eV_per_atom": 0.49, "mean_states_per_eV_per_atom_in_ranges_from_the_fermi_level": {"−1.5 to 0 eV": 0.4, "−0.3 to 0 eV": 0.47, "0 to 0.3 eV": 0.6, "0 to 1.5 eV": 0.73}, "shares_at_the_fermi_level_percent": {"Ti 3d": 85, "Sn 5p": 4, "Ga 4p": 4, "N 2p": 3, "the rest": 4}, "states_at_the_fermi_level_per_eV_per_atom_of_its_element": {"Ti 3d": 0.83, "Ga 4s": 0.009, "Ga 4p": 0.16, "Sn 5s": 0.018, "Sn 5p": 0.16, "N 2p": 0.049}}, "ground_state": {"method": "r²SCAN", "program": "our DFT code", "energy_above_hull_meV_per_atom": 24, "magnetic_order": "none"}, "notes_on_the_results": {"notes": ["Within 1.5 eV of the Fermi level the density of states, per eV and atom and averaged over about 0.1 eV, is highest (1.04) at the upper end of that range. Within 1.5 eV of the Fermi level it is lowest (0.28) at −0.80 eV."]}, "run_times": {"this_property": ["Our DFT code, r²SCAN single point with density of states (8 atoms, 507 k-points, 3,125-point k-mesh for the density of states): 56 s on 4 vCPUs (AMD EPYC)."]}}